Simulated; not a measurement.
{"formula": "BaZn(SeO3)2", "space_group": "P2_1/c", "property": "electronic permittivity and Born charges", "method": {"name": "HSE06 perturbation theory, with the ions held, on the structure from r²SCAN", "program": "dft", "known_error": "In our tests of HSE06 on 19 crystals without moments, the electronic permittivity was typically 2% from the measured one, and at worst 35% too low."}, "notes": ["The indices and the reflectance, at normal incidence, hold well below the gap and above the vibrations, and the polarisability is by Clausius and Mossotti's relation. A single permittivity is a mean over directions, and the single index and the reflectance follow from the mean electronic permittivity. The principal indices are listed lowest first, and the birefringence is their spread.", "Tensors have x along a and y in the plane of a and b, and a Born tensor is that of the atom at its site's listed position, with a row for each direction of the field. An element's sites are numbered in the structure's order.", "The structure's stability wasn't tested in HSE06.", "The remaining notes are on the crystal's structure and ground state.", "The gap in r²SCAN is typically 20 to 30% too narrow, by our tests."], "caution": "The crystal's structure or ground state is in some doubt; see the notes after the results.", "structure": {"cell": {"a": 5.552, "b": 16.6, "c": 8.53, "beta": 123.26}, "sites": [["Ba", "4e", 0.0237, 0.2186, 0.1482], ["Zn", "4e", 0.2616, 0.0806, 0.9044], ["Se", "4e", 0.2852, 0.5661, 0.1701], ["Se", "4e", 0.4508, 0.6326, 0.8362], ["O", "4e", 0.0849, 0.6491, 0.6904], ["O", "4e", 0.1079, 0.6533, 0.1036], ["O", "4e", 0.191, 0.5298, 0.3184], ["O", "4e", 0.3667, 0.0928, 0.1638], ["O", "4e", 0.4548, 0.2179, 0.5408], ["O", "4e", 0.4563, 0.1521, 0.8225]], "relaxed_in": "r²SCAN", "starting_structure": "a calculated one from the Materials Project"}, "values": {"electronic_permittivity": 3.01, "refractive_index": 1.74, "principal_refractive_indices": [1.711, 1.732, 1.763], "birefringence": 0.052, "reflectance_below_the_gap": 0.072, "electronic_polarisability_Å3_per_formula_unit": 15.7, "electronic_permittivity_tensor": [[3.06, 0, 0.05], [0, 2.93, 0], [0.05, 0, 3.04]], "born_charges_e": [{"site": "Ba", "mean": 2.75, "tensor": [[2.73, -0.14, -0.06], [-0.02, 2.77, -0.32], [-0.01, -0.09, 2.77]]}, {"site": "Zn", "mean": 2.29, "tensor": [[2.22, -0.19, 0.11], [-0.08, 2.28, 0], [-0.08, -0.13, 2.37]]}, {"site": "Se1", "mean": 2.32, "tensor": [[2.28, -0.09, 0.34], [0.28, 2.35, -0.57], [0.47, -0.56, 2.32]]}, {"site": "Se2", "mean": 2.44, "tensor": [[3.13, -0.02, 0.15], [-0.12, 1.58, 0.34], [0.14, 0.47, 2.61]]}, {"site": "O1", "mean": -1.81, "tensor": [[-2.51, 0.13, -1.0], [-0.21, -1.19, -0.08], [-0.63, 0.09, -1.73]]}, {"site": "O2", "mean": -1.58, "tensor": [[-1.29, 0.57, -0.01], [0.59, -2.11, 0.2], [-0.32, 0.85, -1.33]]}, {"site": "O3", "mean": -1.53, "tensor": [[-1.34, -0.21, 0.49], [-0.69, -1.74, 0.77], [0.29, 0.24, -1.51]]}, {"site": "O4", "mean": -1.66, "tensor": [[-1.66, 0.55, -0.81], [0.33, -1.18, 0.19], [-0.36, 0.29, -2.13]]}, {"site": "O5", "mean": -1.53, "tensor": [[-1.27, -0.1, -0.11], [-0.1, -1.63, 0.31], [-0.1, 0.92, -1.67]]}, {"site": "O6", "mean": -1.7, "tensor": [[-2.28, 0.14, 0.9], [-0.3, -1.14, 0.15], [0.6, -0.11, -1.69]]}]}, "ground_state": {"method": "r²SCAN", "program": "dft", "energy_above_hull_meV_per_atom": 0, "magnetic_order": "none"}, "notes_on_the_results": {"notes": ["The remaining notes are on the crystal's structure and ground state.", "Learned potentials relaxed some other structures of this formula and put them higher, and DFT didn't calculate them, so one may still be lower."]}, "run_times": {"this_property": ["HSE06 single point (40 atoms, 6 k-points): 33 s on 16 vCPUs (AMD EPYC).", "HSE06 DFPT permittivity and Born charges with their ground state (40 atoms, 6 k-points, further k-points of its own for the field's response): 2.5 min on 32 vCPUs (AMD EPYC).", "Together these used 88 vCPU-minutes."]}}